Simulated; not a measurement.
{"formula": "Ru4Al3B2", "space_group": "P4/mmm", "property": "barrier to an atom's migration", "of": {"atom": "B", "mechanism": "vacancy", "path": "the easiest that leads in all three directions"}, "method": {"name": "r²SCAN in a supercell, on paths from nudged elastic bands in the learned potential PET-MAD", "program": "The DFT code, with UPET 0.3.1 and ASE 3.30 for the paths", "known_error": ""}, "notes": ["The barrier is the least energy, above the lowest form of one isolated vacancy, at which the hops that were found join into one network in three directions. The energy to make the vacancy, its binding to other defects, and zero-point motion are left out.", "The supercell has 72 atoms and repeats every 10.3 Å, with the crystal's lattice held. The vacancy is neutral, since the crystal is a metal.", "The potential's own figures and the size corrections come from structures that the learned potential PET-MAD relaxed and DFT didn't. The potential was trained on r²SCAN.", "Each energy has its own size correction, for the strain between the defect and its periodic copies, which the potential finds in a cell of 288 atoms.", "The limiting hop is that of DFT's path, and needn't be the one that sets the potential's own barrier.", "The search follows a limited number of forms and hops, and can miss a lower path.", "Fixed settings of the search for hops, unless a run says otherwise: BFGS relaxes the defect's forms to 0.015 eV/Å or for 150 steps, whichever comes first. Each hop is first relaxed halfway along, in up to 5 of the roomiest ways past the atoms in between. Only hops that may bear on a barrier, and a few more, get a band, by one of those ways. Another way gets one only if its middle lies below that band's top, so a lower way can be missed. A band starts with 5 to 9 images between its ends, and has springs of 1 eV/Å² and the improved tangent. FIRE moves it to 0.3 eV/Å or for 25 steps, and then, with its top image climbing and looser limits for the others, to 0.04 eV/Å or for 80 steps. A band that passes a resting place is split there. A top image that hasn't settled is then moved on its own, by BFGS. A hop is given up if its ends relax to other places, if over 0.12 eV/Å is left on its top image, or if an atom jumps over 2.2 Å between images. In a larger cell BFGS relaxes each form and saddle to 0.01 eV/Å or for 110 steps, with a saddle kept from moving along its unstable mode, or along its band if none is found. It counts as lost there if its fastest atom's distance to one of its 4 nearest neighbours changes by over 0.3 Å. Any band still running 120 minutes into the search is stopped, and so is any relaxation at 180 minutes.", "Fixed settings of the denser bands in PET-MAD: up to 12 hops that still have no saddle, and may decide the easiest path or the barrier that was asked for, get such bands from two starts, and keep the lower. Those have 7 to 35 images between their ends, whatever number the run has set, and springs of 5 eV/Å². FIRE moves them whole for up to 250 steps, and only then do their top images climb, by BFGS. They are given up 220 minutes into the search, and in this potential the search's other two limits on time are 180 minutes longer than usual.", "Fixed settings of DFT's correction of a hop: it takes up to 10 quasi-Newton steps, which start from the potential's force constants and move no atom over 0.2 Å. They end once the next is predicted to change the energy by under 0.02 eV, or 0.06 after the last that is allowed, and that change is added. A saddle whose first forces reach 0.15 eV/Å (rms) is also tested by a step off it, if any step is left."], "caution": "Some of these results are doubtful; see the notes after them.", "structure": {"cell": {"a": 8.484, "c": 2.926}, "sites": [["Ru", "4j", 0.3239, 0.3239, 0], ["Ru", "4l", 0.2551, 0, 0], ["Al", "1b", 0, 0, 0.5], ["Al", "1d", 0.5, 0.5, 0.5], ["Al", "4o", 0.1536, 0.5, 0.5], ["B", "4k", 0.1942, 0.1942, 0.5]], "relaxed_in": "r²SCAN", "starting_structure": "a calculated one from the Materials Project"}, "values": {"barrier_in_all_three_directions_eV": 3.93, "hops_calculated_in_DFT": [{"between": "two B sites", "length_Å": 5.19, "direction": "along a", "saddle_above_the_lowest_form_eV": 3.91}, {"between": "two B sites", "length_Å": 3.29, "direction": "along a", "saddle_above_the_lowest_form_eV": 3.93}, {"between": "two B sites", "length_Å": 5.96, "direction": "in the bc plane", "saddle_above_the_lowest_form_eV": 4.04}, {"between": "two B sites", "length_Å": 6.15, "direction": "in the ab plane", "saddle_above_the_lowest_form_eV": 4.1}], "neighbours_of_the_moving_atom": {"at_the_limiting_saddle": "2 Ru at 1.85 Å and 3 Al at 2.26 Å", "nearest_other_atom_there": "Ru at 3.14 Å", "nearest_Ru_there_had_they_not_moved": "1.49 Å", "nearest_Ru_when_it_is_on_its_lattice_site": "6 at 2.14 to 2.26 Å"}, "size_correction_in_the_barrier_eV": -0.33, "by_the_learned_potential_alone": {"barrier_in_all_three_directions_eV": 3.98, "energies_along_the_limiting_hop_without_size_correction_eV": [0.01, 0.62, 2.19, 3.61, 4.02, 3.58, 2.14, 0.6, 0.0], "limiting_hop_bows_by_Å": 0.7}}, "ground_state": {"method": "r²SCAN", "program": "dft", "energy_above_hull_meV_per_atom": 0, "magnetic_order": "none"}, "notes_on_the_results": {"notes": ["For the vacancy, DFT's energy is that of a structure which the potential relaxed and DFT didn't, since DFT's forces on it were already small. The path also needs 1 other kind of hop, with a lower saddle, which this calculation left to the potential.", "On the potential's vacancy and saddle, r²SCAN found forces of 0.11 eV/Å (rms). Relaxing the saddle in r²SCAN moved atoms by up to 0.11 Å. That took 1 step for the saddle.", "Of 8 candidate hops, the potential has a finished band for each. With no correction for the cell's size, it has the limiting hop's top at 4.02 eV. The lowest hops that this calculation left to the potential are one of 2.93 Å along c, with its top at 2.20 eV; one of 4.41 Å in the bc plane, at 4.67 eV by a path that bows 2.6 Å; one of 5.50 Å, at 4.89 eV.", "The easiest path, which crosses the crystal along c, takes 2.26 eV, by a calculation that rests partly on structures which only the potential relaxed.", "The potential's own barrier is rough, as any over 3 eV is, since a potential learns few cells that are so squeezed.", "In the supercell the potential has 2.20 eV for the saddle that limits its own easiest path, and on the same structures, with no atom moved, a second potential, PET-OMat, has 2.24 eV."]}, "run_times": {"this_property": ["The learned potential PET-MAD, relaxations and nudged elastic bands for a vacancy's hops, then single points of the smaller cell in PET-OMat (71 atoms, at least 8 paths, minima and saddles relaxed again with 287 atoms): 2.2 h on 16 vCPUs (AMD EPYC).", "The learned potential PET-MAD, finite-difference Hessian to precondition DFT's steps, 5 runs (71 atoms): 56 s to 1.8 min each on 4 vCPUs (AMD EPYC), summing to 7.1 min.", "r²SCAN single point, 9 runs (71 atoms, 4×4×4 k-mesh): 51 s to 2.8 min each on 16 vCPUs (Intel Xeon), summing to 17 min.", "Together these used 40 vCPU-hours."]}}